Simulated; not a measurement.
{"material": "amorphous Al₆₀Si₂₂Ti₁₈ oxide", "nominal_atomic_percent": {"Al": 22.22, "O": 62.96, "Si": 8.15, "Ti": 6.67}, "how_its_cells_were_made": "The learned potential PET-MAD-S 1.6 cooled 6 melts of about 99 atoms (starting temperature 3500 to 4200 K) at 76 to 93 K/ps, with its pressure corrected to DFT's, to 45% of their starting temperature, and then to 300 K in a few ps. VASP, in r²SCAN+rVV10 without spin, then relaxed each glass's atoms and volume at 0 K. Springs kept the hot anions from pairing. So fast a quench leaves more disorder than a real glass has, and the composition may really crystallise or unmix.", "cells": 6, "density": {"method": "The volume that VASP's r²SCAN+rVV10 gave after the learned potential's quench.", "known_error": "It was 4% from the measured density (root mean square) in 45 oxide glasses and dense films.", "g_per_cm3": 3.05}, "thermal_conductivity": {"method": "Calculated by the harmonic theory of Allen and Feldman, in r²SCAN+rVV10 without spin, by our plane-wave PAW DFT code. That relaxed each cell's atoms again at its volume, to 0.003 eV/Å, and found its force constants by perturbation theory, at 500 eV and Γ. They were interpolated to 4×4×4 wavevectors, with the long-ranged forces of the Born charges. A mode's diffusivity sums its couplings to the others by the heat flux, and we gave that sum's delta function a Gaussian's standard deviation of 1.4 to 1.5 meV, which is four spacings of the lower half of the modes. The modes have Bose–Einstein statistics, and the structure is frozen at every temperature. Anharmonicity, the long free paths of sound waves, any electrons' heat and a film's interfaces are left out.", "known_error": "It usually reads low, and it failed its check on films. For about 55 bulk oxide glasses at room temperature, it gave a median 0.8 of the measured value, and 0.65 to 1.1 for eight in ten. About a quarter of those were measured as diffusivities, which we multiplied by our own heat capacities. For 19 oxide and nitride films the median was 0.8 too, but that range was 0.5 to 1.6, and it predicted the changes between one laboratory's films no better than assuming none. In–Zn and In–Ga–Zn oxides read 0.45 to 0.75, and no oxide of Hf or Zr could be checked. Other temperatures are nearly unchecked, and the cold values can be much lower still, as Si₃N₄'s was at 100 K.", "numerical_tests": "In tests on three to fourteen oxide cells each, other k-points, a higher cutoff or HSE06 moved the value at 300 K by under 2%. Twice the atoms moved Al₂O₃'s by 2%, and SiO₂'s by −1 ± 8%. VASP's force constants, with our own sum, agreed within 3% in two cells.", "cautions": ["Some of these results are doubtful; see the notes after them."], "at_300_k_w_per_m_k": 1.19, "its_standard_error_over_the_cells": 0.02, "by_cell_at_300_k_w_per_m_k": {"1": 1.14, "2": 1.14, "3": 1.23, "4": 1.15, "5": 1.22, "6": 1.25}, "thermal_diffusivity_at_300_k_mm2_per_s": 0.522, "by_temperature_w_per_m_k": {"100 K": 0.504, "150 K": 0.758, "200 K": 0.948, "250 K": 1.09, "300 K": 1.19, "400 K": 1.32, "500 K": 1.4, "600 K": 1.45}, "notes_on_the_results": {"cautions": ["In cell 6, some interpolated modes away from Γ are imaginary, and are left out."]}}, "minimum_thermal_conductivity": {"method": "Cahill and Pohl's formula, for comparison, with the speeds of sound from Voigt's averages of VASP's r²SCAN+rVV10 elastic constants. For those a learned potential proposed how the ions follow a strain.", "known_error": "For about 75 oxides and nitrides, the value at 300 K was a median 1.0 times the measured one, and 0.7 to 1.6 for eight in ten. Such cells' Young's moduli average about a fifth under the measured ones, so the speeds are probably a tenth low.", "longitudinal_and_transverse_speeds_km_per_s": [6.7, 3.71], "at_300_k_w_per_m_k": 1.2, "at_high_temperature_w_per_m_k": 1.5}, "thermodynamics": {"method": "Our harmonic sums over the same r²SCAN+rVV10 modes of our DFT code, at constant volume.", "known_error": "They weren't checked against measurements. They leave out anharmonicity, expansion, the glass transition and the configurational entropy.", "heat_capacity_j_per_g_k": {"100 K": 0.238, "150 K": 0.4, "200 K": 0.54, "250 K": 0.654, "300 K": 0.746, "400 K": 0.875, "500 K": 0.956, "600 K": 1.01}, "vibrational_entropy_at_300_k_j_per_k_and_mole_of_atoms": 14.2, "zero_point_energy_mev_per_atom": 91.3}, "vibrations": {"method": "Our sums over the same harmonic r²SCAN+rVV10 modes and Allen–Feldman diffusivities of our DFT code, with the cells pooled. A participation ratio is 1 where all atoms share a mode's energy equally.", "known_error": "They weren't checked against measurements. In four cells of various glasses, VASP's wavenumbers agreed within about 5 cm⁻¹ (root mean square). So small a cell describes the lowest band poorly, and overstates a localised mode's participation ratio.", "columns": ["per cent of the modes", "their mean diffusivity in mm²/s", "per cent of the conductivity at 300 K", "their mean participation ratio at Γ", "per cent of the infrared intensity at Γ, by the Born charges of every cell"], "by_wavenumber_per_cm": {"0 to 100": [3.7, 1.066, 11.5, 0.38, 0.4], "100 to 200": [11.9, 0.698, 23.6, 0.48, 1.7], "200 to 300": [14.7, 0.586, 22.8, 0.49, 4.7], "300 to 400": [14.2, 0.5, 16.8, 0.48, 9.2], "400 to 500": [11.8, 0.433, 10.5, 0.46, 11.6], "500 to 600": [10.3, 0.364, 6.4, 0.4, 12.4], "600 to 700": [9.4, 0.299, 4.0, 0.34, 14.6], "700 to 800": [8.3, 0.25, 2.3, 0.27, 15.7], "800 to 900": [5.3, 0.251, 1.2, 0.18, 10.9], "900 to 1000": [4.9, 0.172, 0.6, 0.12, 7.3], "1000 to 1100": [3.9, 0.166, 0.3, 0.09, 7.8], "1100 to 1200": [1.5, 0.144, 0.1, 0.04, 3.5], "1200 to 1300": [0.1, 0.021, 0.0, 0.02, 0.3]}}, "dielectric_response": {"method": "Perturbation theory in r²SCAN+rVV10 by our DFT code, on a shifted 2×2×2 mesh, with the ions' part from the harmonic modes at Γ. One soft mode can dominate that part in a cell, so these are medians over every cell.", "known_error": "These weren't themselves checked against measurements. In 356 oxide cells both constants were a median 2% above those of a method in VASP, whose static constant erred by about 25% against measured oxides. That one was 1.6 to 1.8 times too high for five of nine films with much La or Zr, and only 0.4 to 0.6 of the four highest measured constants, those of Nb₂O₅, SrTa₂O₆, LaLuO₃ and a bismuth borate.", "electronic_dielectric_constant": 3.03, "static_dielectric_constant": 9.35, "mean_born_charges_e": {"Al": 2.89, "O": -1.88, "Si": 3.32, "Ti": 4.2}}, "run_times": ["r²SCAN+rVV10 relaxation, perturbation theory with a field and Allen–Feldman sums in our DFT code, 6 runs (97 to 100 atoms): 326 to 425 s each on 16 vCPUs (AMD EPYC)."]}